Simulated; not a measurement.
{"formula": "GaV4Se8", "space_group": "F-43m", "property": "relaxed structure and ground state", "method": {"name": "vdW-DF-cx", "program": "VASP 6.6.1", "in_general": "The crystal is relaxed with density functional theory in VASP, a plane-wave PAW code, using vdW-DF-cx, a nonlocal van der Waals functional, with spin. DFT starts from a learned potential's guess (PET-MAD or PET-OMat) where that lies near the starting structure, and from the starting structure too where the guess goes far. A few collinear magnetic orders are tried wherever a moment survives, and the relaxation keeps the starting symmetry unless such an order lowers it. All this is at 0 K, for perfectly ordered crystals, without zero-point energy, spin–orbit coupling or a Hubbard U. VASP gives the energies, forces and stresses, and our own optimiser moves the atoms and the cell, with the stress corrected for the finite cutoff.", "caveats": ["This functional's exchange is a GGA's, which makes a magnetic insulator's gap far too narrow, or closes it. In our test rev-vdW-DF2 gave NiCl₂ 1.0 eV, where HSE06 gave 4.2.", "The ground state's runs didn't search the filling of the open d or f shell, so a state of lower energy, perhaps with a gap, may have been missed."]}, "notes": ["This functional's exchange is a GGA's, which makes a magnetic insulator's gap far too narrow, or closes it. In our test rev-vdW-DF2 gave NiCl₂ 1.0 eV, where HSE06 gave 4.2."], "values": {"volume_Å3_per_atom": 19.78, "density_g_per_cm3": 5.85, "formation_energy_eV_per_atom": -0.749, "band_gap_eV": 0.0, "magnetic_order": "ferromagnetic", "net_spin_moment_μB_per_formula_unit": 5.0, "largest_atomic_spin_moment_μB": 1.15}, "structure": {"cell": {"a": 10.094}, "sites": [["Ga", "4a", 0, 0, 0], ["V", "16e", 0.3963, 0.3963, 0.3963], ["Se", "16e", 0.1379, 0.1379, 0.1379], ["Se", "16e", 0.6329, 0.6329, 0.6329]], "relaxed_in": "vdW-DF-cx", "starting_structure": "a measured one from the Crystallography Open Database", "before_relaxation": {"space_group": "F-43m", "cell": {"a": 10.135}, "sites": [["Ga", "4a", 0, 0, 0], ["V", "16e", 0.3966, 0.3966, 0.3966], ["Se", "16e", 0.1363, 0.1363, 0.1363], ["Se", "16e", 0.6322, 0.6322, 0.6322]]}}, "measured": ["Measured at an unlisted temperature: a = 10.135 Å (Haeuseler et al., International Journal of Inorganic Materials 3, 409, 2001; COD 1526225). The relaxed volume is 1.2% smaller. In the measured cell, the relaxed fractional coordinates put every atom within 0.03 Å of its measured place."], "notes_on_the_results": {"notes": ["Relaxed GaV₄Se₈: space group F-43m, 13 atoms in the primitive cell, 19.78 Å³ per atom, 5.85 g/cm³", "Neighbours: Ga has 4 Se at 2.41 Å [GaSe₄ tetrahedron]. V has 6 Se (3 at 2.42 and 3 at 2.65 Å) and 3 V at 2.96 Å [VSe₆ octahedron, angles 74 to 103°]. Se1 has 1 Ga at 2.41 Å and 3 V at 2.65 Å. Se2 has 3 V at 2.42 Å.", "Formation energy: −0.749 eV per atom, from α-Ga (space group Cmce), bcc V (space group Im-3m) and trigonal Se (space group P3_121).", "Magnetism: ferromagnetic, with a net moment of 5.00 μB per formula unit (μ₀M = 0.227 T). The moments within atomic spheres, whose radii are about 0.4 of each atom's shortest bond and so grow with it, are V 1.15, Se1 −0.05, Se2 −0.06 μB.", "This is the lowest state found from six collinear starts. On the structure relaxed from parallel spins, rougher runs with fewer k-points give the states these energies in meV per V, by the share of V–V pairs that are opposed: parallel, 0; none at 2.96 Å, 2/3 at 4.18 Å and 2/3 at 6.21 Å, +13.1; 2/3 at 2.96 Å, none at 4.18 Å and 2/3 at 6.21 Å (0.7 μB on V), +48; 2/3 at 2.96 Å, 2/3 at 4.18 Å and 2/3 at 6.21 Å (0.7 μB on V), +49. With the full k-points, and relaxed only where that promised a gain, the best other state lies 12.7 meV per V higher. The list leaves out further states, from +49 up.", "The V ions lie on a symmetry axis with their d level partly filled, and no run started from a Jahn–Teller distortion that alternates from ion to ion. So vdW-DF-cx could have missed a gap that needs such a distortion, or an order of the orbitals or charges.", "Band gap (vdW-DF-cx): none, as the valence and conduction bands overlap, by at least 0.12 eV. The density of states at the Fermi level, averaged over about 0.1 eV, is 0.13 per eV per atom. Its spin polarisation is 98%, in favour of the minority spin. It is a half-metal: the majority spin has a gap of 0.78 eV, with the Fermi level 0.20 eV above the gap's lower edge."]}, "run_times": {"this_calculation": ["VASP, vdW-DF-cx single point, 10 runs (13 atoms): from 36 s (16 k-points, spin-polarised, light settings) to 5.8 min (6×6×6 k-mesh, spin-polarised) on 16 vCPUs, summing to 22 min.", "VASP, vdW-DF-cx single point, 5 runs (26 atoms, spin-polarised): from 4.4 min (64 k-points, light settings) to 8.8 min (108 k-points) on 32 vCPUs (AMD EPYC), summing to 30 min.", "The learned potential PET-OMat, finite-difference Hessian to precondition DFT's relaxation, 3 runs (13 atoms): 10 to 13 s each on 4 vCPUs (AMD EPYC), summing to 35 s.", "VASP, vdW-DF-cx relaxation, 3 runs (13 atoms, 5×5×5 k-mesh, 4 steps): from 4.3 min to 9.5 min (spin-polarised) on 16 vCPUs (AMD EPYC), summing to 20 min.", "VASP, vdW-DF-cx single point with band energies, 2 runs (13 atoms, 6×6×6 k-mesh, spin-polarised): 5.2 min (bands at 36 k-points) and 7.3 min (bands at 80 k-points) on 16 vCPUs.", "Together these used 31 vCPU-hours."]}}